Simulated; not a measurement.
{"formula": "Na10EuSn12", "space_group": "I-43m", "property": "refractive index and optical absorption", "method": {"name": "r²SCAN by independent particles, moved to HSE06's gap, without excitons, local fields, phonons or spin–orbit coupling", "program": "dft", "known_error": "We have no test on magnets, and in our tests on 54 other crystals with direct gaps over 1.2 eV, it missed the refractive index measured below the gap by 3% on average."}, "notes": ["In a magnet one shift for all transitions is crude, and those within an ion's own shell, which colour many such crystals, are missing. r²SCAN misplaces the f levels of Eu, so the transitions from or to them are unreliable.", "Spin–orbit coupling, which is left out, narrows the band gap by an estimated 0.23 eV, and may move the onsets by as much.", "The onsets share the error of HSE06's gap. In our tests on three rock-salt chalcogenides of divalent europium, HSE06's gap was 1 to 1.5 eV narrower than the measured one, and we have no test on its other compounds.", "The remaining notes are on the crystal's structure and ground state.", "r²SCAN puts Eu's filled 4f levels too high, which narrows the gap of a compound of divalent Eu or closes it, and its volume can be 5% too small.", "With spin–orbit coupling a gap in r²SCAN is usually too narrow, so it needn't be nearer the real one than the gap without.", "r²SCAN can choose the wrong magnetic order, or give one to a crystal that really has none."], "caution": "Some of these results are doubtful; see the notes after them.", "structure": {"cell": {"a": 11.233}, "sites": [["Na", "8c", 0.1942, 0.1942, 0.1942], ["Na", "12d", 0.25, 0.5, 0], ["Eu", "2a", 0, 0, 0], ["Sn", "24g", 0.0912, 0.0912, 0.7211]], "relaxed_in": "r²SCAN", "starting_structure": "a measured one from the Crystallography Open Database"}, "values": {"refractive_index_at_long_wavelengths": 3.63, "electronic_permittivity": 13.2, "refractive_index_at_589_nm": 4.42, "abbe_number": null, "onset_of_direct_absorption_at_1_per_μm_eV": 1.08, "onset_above_band_gap_eV": 0.06, "onset_of_direct_absorption_at_10_per_μm_eV": 1.68, "direct_absorption_at_589_nm_per_μm": 25, "efficiency_of_an_ideal_solar_cell_0.5_μm_thick_by_direct_absorption_percent": 29.4}, "ground_state": {"method": "r²SCAN", "program": "dft", "energy_above_hull_meV_per_atom": 0, "magnetic_order": "antiferromagnetic"}, "notes_on_the_results": {"notes": ["Every transition is moved up by 0.42 eV, which makes the least direct gap 1.05 eV, as in HSE06. The band gap in HSE06 is 1.03 eV, and without phonons nothing is absorbed between the two.", "The transition across r²SCAN's least direct gap is weak: its Kane energy 2|p|²/m is 0.02 eV, as a mean over polarisations. Several states lie at each end, and the Kane energy is summed over those at one end. The first transition at that point whose mean Kane energy is 1 eV or more lies 0.67 eV higher.", "Up to 8 eV, the mean ε₂, smoothed, has a peak of 26 at 2.8 eV.", "Light of 589 nm lies above the direct gap, so the index there is the real part of a complex one, which we haven't tested and which can change fast with the wavelength. The index rises by 0.0873 from 656 to 486 nm, for an Abbe number of 39.2, which doesn't count, since the crystal absorbs at or near those wavelengths.", "Sunlight (AM1.5G) offers 46.8 mA/cm² above the band gap of 1.03 eV, of which a film 500 nm thick on a mirror, with no reflection at its front, absorbs 43.5. With only the radiative loss of a perfect absorber with that gap, a film's efficiency would be 29.4%.", "The remaining notes are on the crystal's structure and ground state.", "The spins lie 9.7 Å or more apart and hardly couple, so they would be paramagnetic at all but the lowest temperatures.", "The ground state's band edges weren't searched for again with spin–orbit coupling, so its gap with that may be too wide.", "At its size, the gap in r²SCAN is typically 20 to 40% too narrow, by our tests, and can be under half the real one."]}, "run_times": {"this_property": ["HSE06 single point with band energies (46 atoms, 4 k-points, bands at 3 k-points, spin-polarised): 2.8 min on 32 vCPUs (AMD EPYC).", "PBEsol+U single point (46 atoms, 4 k-points, spin-polarised): 33 s on 4 vCPUs (AMD EPYC).", "HSE06 single point (46 atoms, 4 k-points, spin-polarised): 6.3 min on 32 vCPUs (AMD EPYC).", "r²SCAN single point with independent-particle optics, 2 runs (46 atoms, 32 k-points, spin-polarised): 2.9 min (1 k-point for the optics, 96 empty bands) and 88 min (269 empty bands) on 16 vCPUs (AMD EPYC).", "Together these used 29 vCPU-hours."]}}